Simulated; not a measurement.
{"formula": "Ba5In4Te4S7", "space_group": "Imm2", "property": "Seebeck coefficient against doping and temperature", "of": {"carriers": "electrons"}, "method": {"name": "Boltzmann equation at a constant relaxation time, on HSE06's bands with spin–orbit coupling, as our own script fitted them to its levels and r²SCAN's", "program": "The DFT code and BoltzTraP2 26.3.1", "known_error": "In our only tests with gaps over 1 eV in r²SCAN, on three oxides and TiCoSb, whose gaps reach 2.2 eV, it fell short of all 14 measured coefficients, typically by a third. Our checks add no k-points between the lines that a note describes, so a value can occasionally be off by several times what they show, above all where many bands cross near an edge, as in a supercell."}, "notes": ["Each mass is that of one parabolic band with as many electrons and the same conductivity or Seebeck coefficient.", "The values without an axis are for grains of all orientations side by side.", "While one sign of carrier conducts, the coefficient depends on how the relaxation time changes with energy, and not on its length. The second set of values has scattering in proportion to the density of states, which in doped crystals missed measurements by more, nearly always falling short, and sometimes had the wrong sign.", "Doping only moves the Fermi level in the static crystal's bands, which is crude at 10²¹ per cm³. Phonon drag and polarons are left out, and whether the crystal can be so doped or so heated isn't calculated.", "The remaining notes are on the crystal's structure and ground state.", "The gap in r²SCAN+rVV10 is typically 20 to 30% too narrow, by our tests."], "caution": "Some of these results are doubtful; see the notes after them.", "values": {"net_doping_per_cm3": [1e+18, 1e+19, 1e+20, 1e+21], "seebeck_coefficient_microvolt_per_K": {"300 K": [-319, -142, -50, null], "600 K": [-420, -231, -105, null], "900 K": [-497, -305, -155, null]}, "seebeck_coefficient_with_scattering_by_density_of_states_microvolt_per_K": {"300 K": [-268, -96, 5, null], "600 K": [-352, -162, -19, null], "900 K": [-408, -214, -52, null]}, "seebeck_coefficient_by_axis_microvolt_per_K": {"a": {"300 K": [-323, -146, -63, null], "600 K": [-434, -247, -125, null], "900 K": [-520, -328, -176, null]}, "b": {"300 K": [-314, -135, 3, null], "600 K": [-391, -197, -23, null], "900 K": [-436, -240, -60, null]}, "c": {"300 K": [-315, -137, -39, null], "600 K": [-408, -218, -77, null], "900 K": [-470, -276, -114, null]}}, "conductivity_over_relaxation_time_1e18_per_ohm_m_s": {"300 K": [0.12, 1.1, 7.9, null], "600 K": [0.1, 0.98, 7.5, null], "900 K": [0.087, 0.84, 7.0, null]}, "conductivity_over_relaxation_time_by_axis_1e18_per_ohm_m_s": {"a": {"300 K": [0.2, 1.9, 16, null], "600 K": [0.18, 1.8, 16, null], "900 K": [0.17, 1.7, 16, null]}, "b": {"300 K": [0.082, 0.77, 3.2, null], "600 K": [0.065, 0.6, 2.8, null], "900 K": [0.045, 0.42, 2.2, null]}, "c": {"300 K": [0.067, 0.62, 3.9, null], "600 K": [0.056, 0.53, 3.5, null], "900 K": [0.043, 0.42, 3.0, null]}}, "undoped_seebeck_coefficient_microvolt_per_K": {"900 K": -672}, "undoped_seebeck_coefficient_with_scattering_by_density_of_states_microvolt_per_K": {"900 K": -986}, "undoped_seebeck_coefficient_by_axis_microvolt_per_K": {"a": {"900 K": -964}, "b": {"900 K": -1154}, "c": {"900 K": 156}}, "undoped_conductivity_over_relaxation_time_1e18_per_ohm_m_s": {"900 K": 1.8e-05}, "undoped_conductivity_over_relaxation_time_by_axis_1e18_per_ohm_m_s": {"a": {"900 K": 3.2e-05}, "b": {"900 K": 7.5e-06}, "c": {"900 K": 1.6e-05}}, "undoped_carriers_of_each_sign_per_cm3": {"900 K": 160000000000000.0}, "fermi_level_above_the_conduction_band_bottom_eV": {"300 K": [-0.03, 0.05, 0.24, null], "600 K": [-0.12, 0.01, 0.22, null], "900 K": [-0.24, -0.06, 0.18, null]}, "conductivity_mass_in_electron_masses": {"300 K": [0.24, 0.26, 0.36, null], "600 K": [0.28, 0.29, 0.37, null], "900 K": [0.33, 0.33, 0.4, null]}, "seebeck_mass_in_electron_masses": {"300 K": [0.26, 0.26, 0.36, null], "600 K": [0.28, 0.29, 0.41, null], "900 K": [0.34, 0.35, 0.46, null]}, "highest_power_factor_over_relaxation_time_1e10_W_per_m_K2_s": {"300 K": 3.2, "600 K": 11, "900 K": 22}, "doping_at_that_power_factor_per_cm3": {"300 K": 6e+20, "600 K": 4e+20, "900 K": 4e+20}, "seebeck_coefficient_at_that_power_factor_microvolt_per_K": {"300 K": -31, "600 K": -70, "900 K": -99}, "with_a_coefficient_of_at_least_100_microvolt_per_K": {"highest_power_factor_over_relaxation_time_1e10_W_per_m_K2_s": {"300 K": 2.2, "600 K": 8.8, "900 K": 22}, "doping_at_that_power_factor_per_cm3": {"300 K": 1e+19, "600 K": 1e+20, "900 K": 4e+20}, "seebeck_coefficient_at_that_power_factor_microvolt_per_K": {"300 K": -132, "600 K": -100, "900 K": -101}}, "gap_of_these_bands_eV": 1.96}, "structure": {"cell": {"a": 4.391, "b": 39.104, "c": 7.361}, "sites": [["Ba", "2a", 0, 0, 0], ["Ba", "4d", 0, 0.1134, 0.1506], ["Ba", "4d", 0, 0.1846, 0.6505], ["In", "4d", 0, 0.302, 0.6298], ["In", "4d", 0, 0.4458, 0.0092], ["Te", "4d", 0, 0.0893, 0.6524], ["Te", "4d", 0, 0.2407, 0.0633], ["S", "2b", 0, 0.5, 0.1831], ["S", "4d", 0, 0.3418, 0.8835], ["S", "4d", 0, 0.3474, 0.3977], ["S", "4d", 0, 0.4476, 0.6744]], "relaxed_in": "r²SCAN+rVV10", "starting_structure": "a measured one from the Crystallography Open Database"}, "ground_state": {"method": "r²SCAN+rVV10", "program": "dft", "energy_above_hull_meV_per_atom": 1, "magnetic_order": "none"}, "notes_on_the_results": {"notes": ["The bands are r²SCAN's, corrected by a fit to HSE06's own levels at 36 k-points. Near the edges the fit misses a point that is left out of it by about 3 meV, on average.", "The bands have a gap of 1.96 eV, against a gap of 1.61 eV in r²SCAN with spin–orbit coupling.", "The sums count the calculated bands' states within 1.2 eV of the band edges, with BoltzTraP2's limit on the Fermi function's argument (fd._FD_XMAX) set to 60. For the second set, our script finds the mean squared velocity at each energy in bins of 0.005 meV, on up to eight randomly shifted k-meshes.", "BoltzTraP2 interpolated the bands from 277 k-points that symmetry leaves distinct, and misses further points near the edges by about 1 meV. The crystal's lattice planes lie up to 19.6 Å apart, so each k-point near a band edge was put on a line of 16 across the zone, at right angles to those planes. As a check, the sums were repeated with lines of half as many, and with a Fourier series that is smoother from one line to the next, each time with other random shifts. That changes the given tables of Seebeck coefficients and conductivities by 1% or less, with a coefficient's size taken as at least 86 μV/K and at most 500.", "The undoped values hang on the gap, and the coefficient above all on the assumption that electrons and holes have the same relaxation time. At 900 K they hold only for a perfect crystal, since a real one's defects can outnumber so few carriers. At 300 and 600 K so few carriers cross the gap that they aren't given.", "A null Seebeck coefficient at one doping is where the Fermi level would lie over 0.5 eV beyond the gap, which wasn't calculated.", "The highest power factor is sought among the dopings of 10¹⁷ to 10²¹ per cm³ that give the coefficient the carriers' own sign, and leave the Fermi level within 0.5 eV of the gap. At 300, 600 and 900 K its coefficient is under 100 μV/K in size, so the carriers' own conduction of heat would leave a poor thermoelectric."]}, "run_times": {"this_property": ["r²SCAN single point (20 atoms, 36 k-points): 30 s on 4 vCPUs (AMD EPYC).", "r²SCAN single point (20 atoms, 80 k-points): 15 s on 16 vCPUs (AMD EPYC).", "r²SCAN single point with band energies (20 atoms, 36 k-points, bands at 38 k-points): 33 s on 16 vCPUs (AMD EPYC).", "r²SCAN single point with band energies (20 atoms, 36 k-points, bands at 8 k-points): 46 s on 4 vCPUs (AMD EPYC).", "r²SCAN+SOC single point with band energies, 4 runs (20 atoms, 36 k-points): from 35 s (bands at 6 k-points) to 2.2 min (bands at 62 k-points) on 16 vCPUs (AMD EPYC), summing to 5.3 min.", "Gaussian-process model of a hybrid's correction to the bands, 3 runs: 1 to 2 s each on 4 vCPUs, summing to 4 s.", "HSE06+SOC single point with band energies, 5 runs (20 atoms, 15 k-points, bands at 6 k-points, light settings): 9.0 to 14 min each on 8 vCPUs (AMD EPYC), summing to 60 min.", "r²SCAN+SOC single point with band energies, 3 runs (20 atoms, 36 k-points, bands at 67 k-points): 4.0 to 5.5 min each on 16 vCPUs (Intel Xeon), summing to 14 min.", "BoltzTraP2, band interpolation and Boltzmann transport, 3 runs (20 atoms, 28 bands): from 20 s (150 irreducible k-points) to 41 s (277 irreducible k-points) on 4 vCPUs (AMD EPYC), summing to 97 s.", "Together these used 14 vCPU-hours."]}}